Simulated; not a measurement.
{"formula": "SrCaZr8(PO4)12", "space_group": "P-1", "property": "electric field gradients and quadrupole couplings", "method": {"name": "r²SCAN", "program": "dft", "known_error": "In our tests on 74 crystals, 83 quadrupole couplings of various elements lay typically 10% from the measured ones, and within 25% four times in five, though small ones can be far off."}, "notes": ["The gradients are for atoms at rest. Vzz is the tensor's principal value of largest size. A coupling is the size of eQVzz/h, for the isotope's tabulated quadrupole moment Q (Stone, IAEA, INDC(NDS)-0833, 2021). A site's number counts its element's sites in the structure's order.", "The remaining notes are on the crystal's structure and ground state.", "The gap in r²SCAN is typically 20 to 30% too narrow, by our tests."], "caution": "Some of these results are doubtful; see the notes after them.", "values": {"sites": {"Sr": {"Vzz_1e21_V_per_m2": -11.9, "asymmetry": 0.07, "isotope": "87Sr", "quadrupole_coupling_size_MHz": 88.1, "highest_NQR_line_MHz": 14.7}, "Ca": {"Vzz_1e21_V_per_m2": -4.59, "asymmetry": 0.11, "isotope": "43Ca", "quadrupole_coupling_size_MHz": 4.53, "highest_NQR_line_MHz": 0.97}, "Zr1": {"Vzz_1e21_V_per_m2": 3.02, "asymmetry": 0.37, "isotope": "91Zr", "quadrupole_coupling_size_MHz": 12.9, "highest_NQR_line_MHz": 3.76}, "Zr2": {"Vzz_1e21_V_per_m2": -2.73, "asymmetry": 0.34, "isotope": "91Zr", "quadrupole_coupling_size_MHz": 11.6, "highest_NQR_line_MHz": 3.41}, "Zr3": {"Vzz_1e21_V_per_m2": -4.38, "asymmetry": 0.26, "isotope": "91Zr", "quadrupole_coupling_size_MHz": 18.7, "highest_NQR_line_MHz": 5.52}, "Zr4": {"Vzz_1e21_V_per_m2": 3.06, "asymmetry": 0.39, "isotope": "91Zr", "quadrupole_coupling_size_MHz": 13.0, "highest_NQR_line_MHz": 3.8}, "P1": {"Vzz_1e21_V_per_m2": -1.01, "asymmetry": 0.86}, "P2": {"Vzz_1e21_V_per_m2": 0.9, "asymmetry": 0.85}, "P3": {"Vzz_1e21_V_per_m2": -0.89, "asymmetry": 0.84}, "P4": {"Vzz_1e21_V_per_m2": 0.94, "asymmetry": 0.94}, "P5": {"Vzz_1e21_V_per_m2": -0.99, "asymmetry": 0.77}, "P6": {"Vzz_1e21_V_per_m2": 0.81, "asymmetry": 0.95}, "O1": {"Vzz_1e21_V_per_m2": 9.29, "asymmetry": 0.04, "Vzz_axis": "towards a neighbouring P", "isotope": "17O", "quadrupole_coupling_size_MHz": 5.75, "highest_NQR_line_MHz": 1.72}, "O2": {"Vzz_1e21_V_per_m2": 9.09, "asymmetry": 0.25, "Vzz_axis": "towards a neighbouring P", "isotope": "17O", "quadrupole_coupling_size_MHz": 5.62, "highest_NQR_line_MHz": 1.67}, "O3": {"Vzz_1e21_V_per_m2": 9.08, "asymmetry": 0.03, "Vzz_axis": "towards a neighbouring P", "isotope": "17O", "quadrupole_coupling_size_MHz": 5.62, "highest_NQR_line_MHz": 1.69}, "O4": {"Vzz_1e21_V_per_m2": 9.04, "asymmetry": 0.16, "Vzz_axis": "towards a neighbouring P", "isotope": "17O", "quadrupole_coupling_size_MHz": 5.6, "highest_NQR_line_MHz": 1.67}, "O5": {"Vzz_1e21_V_per_m2": 9.07, "asymmetry": 0.13, "Vzz_axis": "towards a neighbouring P", "isotope": "17O", "quadrupole_coupling_size_MHz": 5.61, "highest_NQR_line_MHz": 1.68}, "O6": {"Vzz_1e21_V_per_m2": 9.14, "asymmetry": 0.02, "Vzz_axis": "towards a neighbouring P", "isotope": "17O", "quadrupole_coupling_size_MHz": 5.66, "highest_NQR_line_MHz": 1.7}, "O7": {"Vzz_1e21_V_per_m2": 9.09, "asymmetry": 0.1, "Vzz_axis": "towards a neighbouring P", "isotope": "17O", "quadrupole_coupling_size_MHz": 5.63, "highest_NQR_line_MHz": 1.69}, "O8": {"Vzz_1e21_V_per_m2": 9.14, "asymmetry": 0.06, "Vzz_axis": "towards a neighbouring P", "isotope": "17O", "quadrupole_coupling_size_MHz": 5.66, "highest_NQR_line_MHz": 1.7}, "O9": {"Vzz_1e21_V_per_m2": 9.05, "asymmetry": 0.04, "Vzz_axis": "towards a neighbouring P", "isotope": "17O", "quadrupole_coupling_size_MHz": 5.6, "highest_NQR_line_MHz": 1.68}, "O10": {"Vzz_1e21_V_per_m2": 9.08, "asymmetry": 0.25, "Vzz_axis": "towards a neighbouring P", "isotope": "17O", "quadrupole_coupling_size_MHz": 5.62, "highest_NQR_line_MHz": 1.66}, "O11": {"Vzz_1e21_V_per_m2": 9.14, "asymmetry": 0.26, "Vzz_axis": "towards a neighbouring P", "isotope": "17O", "quadrupole_coupling_size_MHz": 5.65, "highest_NQR_line_MHz": 1.67}, "O12": {"Vzz_1e21_V_per_m2": 9.06, "asymmetry": 0.04, "Vzz_axis": "towards a neighbouring P", "isotope": "17O", "quadrupole_coupling_size_MHz": 5.61, "highest_NQR_line_MHz": 1.68}, "O13": {"Vzz_1e21_V_per_m2": 9.13, "asymmetry": 0.04, "Vzz_axis": "towards a neighbouring P", "isotope": "17O", "quadrupole_coupling_size_MHz": 5.65, "highest_NQR_line_MHz": 1.7}, "O14": {"Vzz_1e21_V_per_m2": 8.97, "asymmetry": 0.36, "Vzz_axis": "towards a neighbouring P", "isotope": "17O", "quadrupole_coupling_size_MHz": 5.55, "highest_NQR_line_MHz": 1.63}, "O15": {"Vzz_1e21_V_per_m2": 8.98, "asymmetry": 0.38, "Vzz_axis": "towards a neighbouring P", "isotope": "17O", "quadrupole_coupling_size_MHz": 5.56, "highest_NQR_line_MHz": 1.62}, "O16": {"Vzz_1e21_V_per_m2": 9.31, "asymmetry": 0.07, "Vzz_axis": "towards a neighbouring P", "isotope": "17O", "quadrupole_coupling_size_MHz": 5.76, "highest_NQR_line_MHz": 1.73}, "O17": {"Vzz_1e21_V_per_m2": 9.2, "asymmetry": 0.04, "Vzz_axis": "towards a neighbouring P", "isotope": "17O", "quadrupole_coupling_size_MHz": 5.7, "highest_NQR_line_MHz": 1.71}, "O18": {"Vzz_1e21_V_per_m2": 9.01, "asymmetry": 0.19, "Vzz_axis": "towards a neighbouring P", "isotope": "17O", "quadrupole_coupling_size_MHz": 5.58, "highest_NQR_line_MHz": 1.66}, "O19": {"Vzz_1e21_V_per_m2": 9.04, "asymmetry": 0.05, "Vzz_axis": "towards a neighbouring P", "isotope": "17O", "quadrupole_coupling_size_MHz": 5.6, "highest_NQR_line_MHz": 1.68}, "O20": {"Vzz_1e21_V_per_m2": 9.05, "asymmetry": 0.16, "Vzz_axis": "towards a neighbouring P", "isotope": "17O", "quadrupole_coupling_size_MHz": 5.6, "highest_NQR_line_MHz": 1.67}, "O21": {"Vzz_1e21_V_per_m2": 9.08, "asymmetry": 0.13, "Vzz_axis": "towards a neighbouring P", "isotope": "17O", "quadrupole_coupling_size_MHz": 5.62, "highest_NQR_line_MHz": 1.68}, "O22": {"Vzz_1e21_V_per_m2": 9.11, "asymmetry": 0.04, "Vzz_axis": "towards a neighbouring P", "isotope": "17O", "quadrupole_coupling_size_MHz": 5.64, "highest_NQR_line_MHz": 1.69}, "O23": {"Vzz_1e21_V_per_m2": 9.0, "asymmetry": 0.37, "Vzz_axis": "towards a neighbouring P", "isotope": "17O", "quadrupole_coupling_size_MHz": 5.57, "highest_NQR_line_MHz": 1.63}, "O24": {"Vzz_1e21_V_per_m2": 9.07, "asymmetry": 0.06, "Vzz_axis": "towards a neighbouring P", "isotope": "17O", "quadrupole_coupling_size_MHz": 5.61, "highest_NQR_line_MHz": 1.68}}}, "structure": {"cell": {"a": 8.791, "b": 9.22, "c": 15.225, "alpha": 105.99, "beta": 89.99, "gamma": 118.46}, "sites": [["Sr", "1a", 0, 0, 0], ["Ca", "1f", 0.5, 0, 0.5], ["Zr", "2i", 0.0367, 0.0743, 0.6796], ["Zr", "2i", 0.2243, 0.4496, 0.077], ["Zr", "2i", 0.2773, 0.5552, 0.4277], ["Zr", "2i", 0.4618, 0.9246, 0.8215], ["P", "2i", 0.1654, 0.7581, 0.6223], ["P", "2i", 0.2286, 0.7587, 0.9858], ["P", "2i", 0.2466, 0.7607, 0.2742], ["P", "2i", 0.2605, 0.2444, 0.2298], ["P", "2i", 0.272, 0.2426, 0.515], ["P", "2i", 0.3338, 0.242, 0.8794], ["O", "2i", 0.0119, 0.4115, 0.4041], ["O", "2i", 0.0493, 0.7377, 0.9562], ["O", "2i", 0.0874, 0.7856, 0.2733], ["O", "2i", 0.0964, 0.0872, 0.2395], ["O", "2i", 0.141, 0.9122, 0.6256], ["O", "2i", 0.1681, 0.2171, 0.5949], ["O", "2i", 0.1769, 0.09, 0.4267], ["O", "2i", 0.2021, 0.5898, 0.1996], ["O", "2i", 0.1987, 0.5938, 1.0059], ["O", "2i", 0.2223, 0.2648, 0.1362], ["O", "2i", 0.2235, 0.2634, 0.9557], ["O", "2i", 0.241, 0.215, 0.787], ["O", "2i", 0.2548, 0.7812, 0.7148], ["O", "2i", 0.2819, 0.7475, 0.5471], ["O", "2i", 0.2914, 0.7511, 0.3701], ["O", "2i", 0.3056, 0.4132, 0.5002], ["O", "2i", 0.3012, 0.4101, 0.3081], ["O", "2i", 0.3184, 0.9165, 0.0727], ["O", "2i", 0.336, 0.7824, 0.9071], ["O", "2i", 0.3545, 0.086, 0.8782], ["O", "2i", 0.4081, 0.9126, 0.2581], ["O", "2i", 0.4196, 0.2191, 0.2304], ["O", "2i", 0.4488, 0.253, 0.539], ["O", "2i", 0.4877, 0.592, 0.0984]], "relaxed_in": "r²SCAN", "starting_structure": "a calculated one from the Materials Project"}, "ground_state": {"method": "r²SCAN", "program": "dft", "energy_above_hull_meV_per_atom": 1, "magnetic_order": "none"}, "notes_on_the_results": {"notes": ["By Löwdin's projections, O1's p orbital along the axis of Vzz holds 1.54 electrons, and the two across it 1.77 each on average; O16's p orbital along the axis of Vzz holds 1.54 electrons, and the two across it 1.77 each on average; O17's p orbital along the axis of Vzz holds 1.54 electrons, and the two across it 1.77 each on average. These counts move charge from anions to cations, so they compare only between sites with like neighbours, and to about 0.03 electron. In our tests such counts followed large changes of a gradient, but not always those of about 10%.", "Where the asymmetry is near 1, Vzz's sign and axis say little."]}, "run_times": {"this_property": ["r²SCAN single point with electric field gradients (70 atoms, 48 k-points): 40 s on 16 vCPUs (AMD EPYC).", "r²SCAN single point (70 atoms, 48 k-points): 2.2 min on 16 vCPUs (Intel Xeon).", "Together these used 46 vCPU-minutes."]}}